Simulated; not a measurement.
{"material": "amorphous Ta₅₈Y₃₇Hf₅ oxide", "nominal_atomic_percent": {"Hf": 1.61, "O": 67.79, "Ta": 18.68, "Y": 11.92}, "how_its_cells_were_made": "The learned potential PET-MAD-S 1.6 cooled 6 melts of about 100 atoms (starting temperature 4200 to 4500 K) at 93 to 99 K/ps, with its pressure corrected to DFT's, to 45% of their starting temperature, and then to 300 K in a few ps. VASP, in r²SCAN+rVV10 without spin, then relaxed each glass's atoms and volume at 0 K. Springs kept the hot anions from pairing. So fast a quench leaves more disorder than a real glass has, and the composition may really crystallise or unmix.", "cells": 6, "density": {"method": "The volume that VASP's r²SCAN+rVV10 gave after the learned potential's quench.", "known_error": "It was 4% from the measured density (root mean square) in 45 oxide glasses and dense films.", "g_per_cm3": 7.17}, "thermal_conductivity": {"method": "Calculated by the harmonic theory of Allen and Feldman, in r²SCAN+rVV10 without spin, by our plane-wave PAW DFT code. That relaxed each cell's atoms again at its volume, to 0.003 eV/Å, and found its force constants by perturbation theory, at 500 eV and Γ. They were interpolated to 4×4×4 wavevectors, with the long-ranged forces of the Born charges. A mode's diffusivity sums its couplings to the others by the heat flux, and we gave that sum's delta function a Gaussian's standard deviation of 1 to 1.1 meV, which is four spacings of the lower half of the modes. The modes have Bose–Einstein statistics, and the structure is frozen at every temperature. Anharmonicity, the long free paths of sound waves, any electrons' heat and a film's interfaces are left out.", "known_error": "It usually reads low, and it failed its check on films. For about 55 bulk oxide glasses at room temperature, it gave a median 0.8 of the measured value, and 0.65 to 1.1 for eight in ten. About a quarter of those were measured as diffusivities, which we multiplied by our own heat capacities. For 19 oxide and nitride films the median was 0.8 too, but that range was 0.5 to 1.6, and it predicted the changes between one laboratory's films no better than assuming none. In–Zn and In–Ga–Zn oxides read 0.45 to 0.75, and no oxide of Hf or Zr could be checked. Other temperatures are nearly unchecked, and the cold values can be much lower still, as Si₃N₄'s was at 100 K.", "numerical_tests": "In tests on three to fourteen oxide cells each, other k-points, a higher cutoff or HSE06 moved the value at 300 K by under 2%. Twice the atoms moved Al₂O₃'s by 2%, and SiO₂'s by −1 ± 8%. VASP's force constants, with our own sum, agreed within 3% in two cells.", "cautions": ["Some of these results are doubtful; see the notes after them."], "at_300_k_w_per_m_k": 0.757, "its_standard_error_over_the_cells": 0.02, "by_cell_at_300_k_w_per_m_k": {"1": 0.744, "2": 0.691, "3": 0.779, "4": 0.816, "5": 0.757, "6": 0.754}, "thermal_diffusivity_at_300_k_mm2_per_s": 0.326, "by_temperature_w_per_m_k": {"100 K": 0.399, "150 K": 0.536, "200 K": 0.635, "250 K": 0.706, "300 K": 0.757, "400 K": 0.822, "500 K": 0.859, "600 K": 0.881}, "notes_on_the_results": {"cautions": ["In cell 3, the Bragg reflections are near or over our limit for a glass, so there may be some crystalline order.", "In cells 1, 3 and 5, some interpolated modes away from Γ are imaginary, and are left out."]}}, "minimum_thermal_conductivity": {"method": "Cahill and Pohl's formula, for comparison, with the speeds of sound from Voigt's averages of VASP's r²SCAN+rVV10 elastic constants. For those a learned potential proposed how the ions follow a strain.", "known_error": "For about 75 oxides and nitrides, the value at 300 K was a median 1.0 times the measured one, and 0.7 to 1.6 for eight in ten. Such cells' Young's moduli average about a fifth under the measured ones, so the speeds are probably a tenth low.", "longitudinal_and_transverse_speeds_km_per_s": [4.42, 2.27], "at_300_k_w_per_m_k": 0.81, "at_high_temperature_w_per_m_k": 0.88}, "thermodynamics": {"method": "Our harmonic sums over the same r²SCAN+rVV10 modes of our DFT code, at constant volume.", "known_error": "They weren't checked against measurements. They leave out anharmonicity, expansion, the glass transition and the configurational entropy.", "heat_capacity_j_per_g_k": {"100 K": 0.141, "150 K": 0.207, "200 K": 0.258, "250 K": 0.296, "300 K": 0.324, "400 K": 0.36, "500 K": 0.381, "600 K": 0.394}, "vibrational_entropy_at_300_k_j_per_k_and_mole_of_atoms": 20.6, "zero_point_energy_mev_per_atom": 68.4}, "vibrations": {"method": "Our sums over the same harmonic r²SCAN+rVV10 modes and Allen–Feldman diffusivities of our DFT code, with the cells pooled. A participation ratio is 1 where all atoms share a mode's energy equally.", "known_error": "They weren't checked against measurements. In four cells of various glasses, VASP's wavenumbers agreed within about 5 cm⁻¹ (root mean square). So small a cell describes the lowest band poorly, and overstates a localised mode's participation ratio.", "columns": ["per cent of the modes", "their mean diffusivity in mm²/s", "per cent of the conductivity at 300 K", "their mean participation ratio at Γ", "per cent of the infrared intensity at Γ, by the Born charges of every cell"], "by_wavenumber_per_cm": {"0 to 50": [2.3, 0.805, 7.5, 0.23, 0.2], "50 to 100": [8.1, 0.481, 15.7, 0.26, 0.7], "100 to 150": [9.7, 0.381, 14.6, 0.29, 1.9], "150 to 200": [9.6, 0.332, 12.2, 0.35, 3.4], "200 to 250": [9.0, 0.292, 9.7, 0.38, 5.8], "250 to 300": [8.0, 0.28, 7.9, 0.39, 9.4], "300 to 350": [7.2, 0.285, 6.9, 0.37, 9.5], "350 to 400": [6.8, 0.284, 6.0, 0.33, 9.9], "400 to 450": [6.4, 0.25, 4.6, 0.28, 7.0], "450 to 500": [5.4, 0.209, 3.0, 0.23, 7.6], "500 to 550": [4.2, 0.211, 2.2, 0.2, 8.1], "550 to 600": [3.9, 0.228, 2.0, 0.18, 7.3], "600 to 650": [4.4, 0.265, 2.3, 0.21, 9.2], "650 to 700": [4.0, 0.279, 2.1, 0.23, 8.6], "700 to 750": [2.7, 0.289, 1.3, 0.22, 4.9], "750 to 800": [2.3, 0.286, 1.0, 0.2, 2.1], "800 to 850": [2.3, 0.196, 0.6, 0.16, 1.7], "850 to 900": [2.1, 0.112, 0.3, 0.12, 1.3], "900 to 950": [1.3, 0.068, 0.1, 0.06, 1.1], "950 to 1000": [0.2, 0.025, 0.0, 0.03, 0.2]}}, "dielectric_response": {"method": "Perturbation theory in r²SCAN+rVV10 by our DFT code, on a shifted 2×2×2 mesh, with the ions' part from the harmonic modes at Γ. One soft mode can dominate that part in a cell, so these are medians over every cell.", "known_error": "These weren't themselves checked against measurements. In 356 oxide cells both constants were a median 2% above those of a method in VASP, whose static constant erred by about 25% against measured oxides. That one was 1.6 to 1.8 times too high for five of nine films with much La or Zr, and only 0.4 to 0.6 of the four highest measured constants, those of Nb₂O₅, SrTa₂O₆, LaLuO₃ and a bismuth borate.", "electronic_dielectric_constant": 4.16, "static_dielectric_constant": 18.3, "mean_born_charges_e": {"Hf": 5.23, "O": -2.38, "Ta": 5.62, "Y": 4.04}}, "run_times": ["r²SCAN+rVV10 relaxation, perturbation theory with a field and Allen–Feldman sums in our DFT code, 6 runs (99 to 103 atoms): 501 to 754 s each on 16 vCPUs (AMD EPYC)."]}